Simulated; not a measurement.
{"formula": "Sr4Ti3VO12", "space_group": "I4/mmm", "property": "band gap", "method": {"name": "HSE06, without phonons or spin–orbit coupling", "program": "dft", "known_error": "In our tests on seven magnetic oxides of Ti or V, HSE06's gap was 0.9 to 2.2 eV wider than the measured one."}, "notes": ["HSE06 can hold up moments and open a false gap in a compound that is really a metal, as many with one d electron or a mixed valence are.", "The remaining notes are on the crystal's structure and ground state.", "r²SCAN+U can choose the wrong magnetic order, or give one to a crystal that really has none.", "A U can give moments to a compound with one d electron that really has none, as it does the metal SrVO₃, and VO₂, whose ions really pair.", "With a U, an order of the d orbitals can distort a crystal far more than it really does."], "caution": "The crystal's structure or ground state is in some doubt; see the notes after the results.", "structure": {"cell": {"a": 7.781, "c": 7.817}, "sites": [["Sr", "8f", 0.25, 0.25, 0.25], ["Ti", "2a", 0, 0, 0], ["Ti", "4c", 0, 0.5, 0], ["V", "2b", 0, 0, 0.5], ["O", "4d", 0, 0.5, 0.25], ["O", "4e", 0, 0, 0.2495], ["O", "8i", 0.251, 0, 0], ["O", "8j", 0.2531, 0.5, 0]], "relaxed_in": "r²SCAN+U (U = 1.4 eV on Ti and 1 eV on V)", "starting_structure": "a calculated one from the Alexandria database"}, "values": {"band_gap_eV": 2.18, "gap_type": null, "least_direct_gap_eV": null, "sizes_of_the_largest_moments_within_atomic_spheres_μB": {"V": 0.78}}, "ground_state": {"method": "r²SCAN+U", "program": "dft", "energy_above_hull_meV_per_atom": 5, "band_gap_eV": 0.84, "magnetic_order": "antiferromagnetic", "kind_of_order_is_decided_in_this_method": false}, "notes_on_the_results": {"notes": ["Whether the gap is direct is left open, since the calculated cell, of 40 atoms, is nearly 8 copies of a smaller one, whose bands it folds together.", "The remaining notes are on the crystal's structure and ground state.", "The crystal's structure is within 0.1 Å of space group Im-3m.", "The crystal's relaxation began in space group Im-3m with 20 atoms in the primitive cell, and didn't keep that symmetry.", "The magnetic order is undecided, since the lowest states are too close to rank with confidence.", "The gap depends on the order: in r²SCAN+U and on the same k-points, another state, with a net moment of 1.0 μB per formula unit, has a gap that is 0.16 eV narrower."]}, "run_times": {"this_property": ["HSE06 single point with band energies (40 atoms, 18 k-points, bands at 7 k-points, spin-polarised): 64 s on 32 vCPUs (AMD EPYC)."]}}